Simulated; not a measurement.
{"formula": "Cu2In2Te3S", "space_group": "C2", "property": "electronic permittivity and Born charges", "method": {"name": "HSE06 perturbation theory, with the ions held, on the structure from r²SCAN+rVV10", "program": "dft", "known_error": "In our tests of HSE06 on 19 crystals without moments, the electronic permittivity was typically 2% from the measured one, and at worst 35% too low."}, "notes": ["The structure's stability wasn't tested in HSE06.", "The values leave out spin–orbit coupling.", "The remaining notes are on the crystal's structure and ground state.", "r²SCAN+rVV10 puts Cu's and Ag's filled d levels too high, so such a compound's gap is typically 0.6 to 1.1 eV too narrow, and can close.", "With spin–orbit coupling a gap in r²SCAN+rVV10 is usually too narrow, so it needn't be nearer the real one than the gap without."], "caution": "Some of these results are doubtful; see the notes after them.", "structure": {"cell": {"a": 13.473, "b": 6.014, "c": 6.04, "beta": 116.6}, "sites": [["Cu", "4c", 0.1131, 0, 0.8351], ["In", "4c", 0.1203, 0.4564, 0.3844], ["Te", "2a", 0, 0.759, 0], ["Te", "4c", 0.2492, 0.7257, 0.7884], ["S", "2b", 0, 0.2036, 0.5]], "relaxed_in": "r²SCAN+rVV10", "starting_structure": "a calculated one from the Open Quantum Materials Database"}, "values": {"electronic_permittivity": null, "refractive_index": null, "principal_refractive_indices": null, "birefringence": null, "reflectance_below_the_gap": null, "electronic_polarisability_Å3_per_formula_unit": null, "electronic_permittivity_tensor": null, "born_charges_e": null}, "ground_state": {"method": "r²SCAN+rVV10", "program": "dft", "energy_above_hull_meV_per_atom": 20, "magnetic_order": "none"}, "notes_on_the_results": {"notes": ["The numbers that follow are only as calculated, and are too unsure to count as results. The response to a field didn't converge with the k-points of our usual mesh, and no finer one was run.", "Electronic permittivity ε∞, with the ions held: 8.48 along b, and from 8.22 to 8.61 in the plane of a and c, with a mean of 8.43. Well below the gap and above the vibrations, the mean gives a refractive index of 2.904, and the birefringence is 0.068.", "Born charges in e, as means over directions: Cu +0.88, In +2.84, Te1 −1.65 (principal values −2.12, −1.55 and −1.28), Te2 −1.67 (principal values −2.28, −1.52 and −1.21), S −2.45 (principal values −3.32, −2.20 and −1.84).", "Where the gap without exact exchange is narrow or closed, as it is here, HSE06's electronic permittivity can be far off."]}, "run_times": {"this_property": ["HSE06 single point (8 atoms, 36 k-points): 24 s on 16 vCPUs (AMD EPYC).", "HSE06 DFPT permittivity and Born charges with their ground state (8 atoms, 36 k-points): 22 min on 16 vCPUs (AMD EPYC).", "Together these used 5.9 vCPU-hours."]}}